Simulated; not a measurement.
{"formula": "RbSbClF3", "space_group": "P-1", "property": "Mössbauer parameters", "of": {"nucleus": "121Sb"}, "method": {"name": "r²SCAN", "program": "dft", "known_error": "In our tests its isomer shifts missed 16 measured ones by 0.5 mm/s on average, and its quadrupole couplings missed 83 measured ones of various elements, three of them Sb's, by 10% in the median."}, "notes": ["The parameters are for atoms at rest. Velocities are for the γ ray of 37.13 keV. The coupling is eQVzz, for the ground level's tabulated quadrupole moment Q of −543 mb (Stone, IAEA, INDC(NDS)-0833, 2021).", "The isomer shift is against InSb, from the density at the nucleus by a straight line that is fitted to the measured shifts of 16 sites. In our tests that line put InSb itself at +0.47 mm/s, and not at zero. How well it ranks similar crystals hasn't been tested.", "Spin–orbit coupling is left out, which can move the gradients at and beside Sb. In our tests it moved some heavy elements' by next to nothing, and Bi's in Bi₂Se₃ by over half.", "The remaining notes are on the crystal's structure and ground state.", "The gap of a halide in r²SCAN is typically 25 to 35% too narrow, by our tests."], "structure": {"cell": {"a": 4.481, "b": 7.602, "c": 8.65, "alpha": 110.35, "beta": 99.69, "gamma": 103.28}, "sites": [["Rb", "2i", 0.0094, 0.1887, 0.3376], ["Sb", "2i", 0.3267, 0.6594, 0.2041], ["Cl", "2i", 0.4442, 0.2756, 0.0724], ["F", "2i", 0.2107, 0.2628, 0.7025], ["F", "2i", 0.3189, 0.6249, 0.4205], ["F", "2i", 0.4019, 0.945, 0.3131]], "relaxed_in": "r²SCAN", "starting_structure": "a calculated one from the Open Quantum Materials Database"}, "values": {"sites": {"Sb": {"isomer_shift_mm_per_s": -5.91, "quadrupole_coupling_mm_per_s": 13.96, "Vzz_1e21_V_per_m2": -31.8, "asymmetry": 0.25, "Vzz_axis": "at 41° to its shortest bond (to F)"}}}, "ground_state": {"method": "r²SCAN", "program": "dft", "energy_above_hull_meV_per_atom": 0, "magnetic_order": "none"}, "notes_on_the_results": {"notes": ["By Löwdin's projections, Sb's valence shell holds 1.77 s and 1.63 p electrons, of which the p orbital along the axis of Vzz holds 0.68 electrons, and the two across it 0.47 each on average. These counts move charge from anions to cations, so they compare only between sites with like neighbours, and to about 0.03 electron. In our tests such counts followed large changes of a gradient, but not always those of about 10%. In a few test crystals an s electron was worth about −19 mm/s of shift, and a p electron +1."]}, "run_times": {"this_property": ["r²SCAN single point with electric field gradients (12 atoms, 168 k-points): 9 s on 16 vCPUs (Intel Xeon).", "r²SCAN single point (12 atoms, 168 k-points): 12 s on 16 vCPUs (Intel Xeon).", "Together these used 5.6 vCPU-minutes."]}}